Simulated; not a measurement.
{"molecule": "tBuCOOH", "what": "The cross section and rate for the ionisation of pivalic acid by electrons, with its polarisability, in the gas", "formula": "C5H10O2", "smiles": "CC(C)(C)C(O)=O", "about": "Each species is calculated as one molecule in vacuum, in its lowest form found. Molecules are chosen to fill series, and some have never been made.", "series": ["The ions of the acids RCOOH, in the gas"], "method": {"structure": "The lowest form found of the neutral, a singlet, from starts that the learned potential OrbMol-v2 proposed. It was relaxed in ωB97X-D3(BJ), in PySCF.", "cross_section": "The binary-encounter-Bethe (BEB) model of Kim and Rudd (Phys. Rev. A 50, 3954), a formula with no fitted constant, on the binding and kinetic energies of Hartree–Fock orbitals from PySCF 2.15.1. Those are in def2-TZVP. The level with the largest share (97%) of the orbital that ωB97X-D3(BJ)'s ion lacks is moved to ωB97M-V's vertical ionisation energy, as is any that lies above that, and the others keep Hartree–Fock's energies, which are often too deep. The rates depend strongly on those levels, so they're rougher than the peak. It's the total over all the ions that a collision gives, but leaves out excitation followed by autoionisation. Orbitals of like energies are listed together.", "on_G₀W₀'s_levels": "The same sum, on ωB97X-D3(BJ)'s orbitals in that basis, with their binding energies from PySCF's G₀W₀ (density-fitted, by analytic continuation), and with no level moved. Each estimates a band of the photoelectron spectrum, without spin–orbit coupling, though beyond about 20 eV a real band often breaks up into satellites. Levels that DFT puts deeper than 40 eV only keep DFT's energies, and are marked so. A level's make-up is Löwdin's, in the free atoms' orbitals.", "dipole_and_polarisability": "ωB97M-V without its VV10 term, in PySCF, with all electrons in x2c-TZVPPall and diffuse functions. The polarisability is the electronic part alone, from the dipole in small static fields."}, "checks_against_measurements": ["On 13 measured peak cross sections of main-group molecules (etchants, CO2 and halides of Si, Ga, Ge and Sn), BEB on Hartree–Fock's levels is off by a mean of 1.54 Å² (20.6%), and it misses the limits that were set beforehand (20% in values, 50% in their differences, and 85% of those with the right sign). Its mean signed error is -9.8%, and its largest is 3.71 Å². Its differences between related molecules are 38% off, and 10 of the 11 that are clearly not zero have the right sign. On those 13, BEB on G₀W₀'s levels is off by 22.7%, and misses the limits too. On 7 more (alcohols, oxides of nitrogen and C2H2), which are too few to judge, the two are off by 12.5% and 20.6%, or 16.1% and 19.5% with a rough value for SiMe4.", "The rates, and the cross sections away from the peak, aren't checked.", "On 240 measured photoelectron bands up to 20 eV, of 50 small closed-shell molecules with no metal (matched in order), G₀W₀ is off by a mean of 0.24 eV (1.6%) and at most 1.0 eV, which passes the limit of 3% that was set beforehand. On 58 measured first bands of closed shells, many with heavy atoms, G₀W₀ is off by a mean of 0.15 eV (1.3%) and at most 0.5 eV, which passes the limit of 3% that was set beforehand. Radicals' aren't checked.", "On 16 measured polarisabilities (of hydrides, halides, three metallocenes and OsO4), ωB97M-V is off by a mean of 0.31 Å³ (3.6%), which passes the limit of 6% that was set beforehand, as do its trends. Its mean signed error is -2.2%, and its largest is 0.93 Å³. Its differences between related molecules are 11% off, and 23 of the 23 that are clearly not zero have the right sign."], "vertical_ionisation_energy_eV": {"ωB97M-V": 10.27, "PBE0-D3(BJ)": 10.05, "r²SCAN-D4": 9.85, "B2GP-PLYP-D3(BJ)": 10.39, "CCSD(T)": 10.42}, "Hartree–Fock_orbitals_[binding_eV,kinetic_eV,electrons]": [[11.9, 58.5, 2, "moved to the ionisation energy"], [12.9, 42.8, 2], [13.0, 35.3, 2], [13.2, 51.5, 2], [14.2, 29.2, 2], [14.2, 41.0, 2], [14.9, 31.5, 4], [16.2, 31.6, 4], [16.6, 47.6, 2], [17.4, 41.4, 2], [18.4, 40.9, 2], [19.1, 61.4, 2], [20.7, 46.6, 2], [24.0, 45.6, 2], [25.6, 34.9, 4], [30.3, 36.5, 2], [36.9, 76.8, 2], [39.8, 67.8, 2], [306.5, 436.0, 10], [559.9, 794.4, 4]], "BEB_cross_section_Å²": {"12 eV": 0.146, "15 eV": 0.853, "20 eV": 3.62, "30 eV": 8.45, "50 eV": 13.0, "70 eV": 14.4, "100 eV": 14.4, "200 eV": 11.9, "500 eV": 7.18, "1000 eV": 4.4}, "its_peak": {"eV": 84, "Å²": 14.5}, "BEB_rate_coefficient_for_Maxwellian_electrons_m³_per_s": {"kT = 2 eV": {"value": 1.4e-16, "with_the_methods'_highest_and_lowest_ionisation_energies": [1.4e-16, 1.6e-16]}, "kT = 3 eV": {"value": 1.5e-15, "with_the_methods'_highest_and_lowest_ionisation_energies": [1.5e-15, 1.6e-15]}, "kT = 5 eV": {"value": 1.3e-14, "with_the_methods'_highest_and_lowest_ionisation_energies": [1.3e-14, 1.3e-14]}, "kT = 10 eV": {"value": 8.1e-14, "with_the_methods'_highest_and_lowest_ionisation_energies": [8.1e-14, 8.3e-14]}}, "on_G₀W₀'s_levels": {"G₀W₀_levels_[binding_eV,kinetic_eV,electrons,make-up]": [[10.6, 63.1, 2, "77% O 2p"], [12.0, 62.2, 2, "89% O 2p"], [12.2, 36.8, 4, "70% C 2p, 22% H 1s"], [13.0, 44.3, 2, "47% C 2p, 24% O 2p"], [13.4, 29.4, 2, "57% C 2p, 41% H 1s"], [13.9, 31.7, 4, "56% C 2p, 33% H 1s"], [15.0, 51.3, 2, "52% O 2p, 23% C 2p"], [15.1, 32.9, 4, "57% C 2p, 24% H 1s"], [16.0, 37.8, 2, "52% C 2p, 33% O 2p"], [16.8, 49.4, 4, "38% O 2p, 33% C 2p"], [18.8, 46.5, 2, "32% O 2p, 29% C 2p"], [21.6, 46.3, 2, "26% O 2p, 25% C 2p"], [22.7, 35.8, 4, "47% C 2s, 32% H 1s"], [26.1, 37.4, 2, "61% C 2s, 20% C 2p"], [31.5, 77.9, 2, "64% O 2s, 25% C 2p"], [34.1, 68.0, 2, "57% O 2s, 21% C 2s"], [280.4, 435.5, 10, "99% C 1s", "DFT's"], [523.4, 793.8, 4, "100% O 1s", "DFT's"]], "BEB_cross_section_Å²": {"12 eV": 0.105, "15 eV": 1.28, "20 eV": 4.72, "30 eV": 10.1, "50 eV": 15.0, "70 eV": 16.3, "100 eV": 16.2, "200 eV": 13.2, "500 eV": 7.9, "1000 eV": 4.83}, "its_peak": {"eV": 81, "Å²": 16.4}, "BEB_rate_coefficient_for_Maxwellian_electrons_m³_per_s": {"kT = 2 eV": 1.9e-16, "kT = 3 eV": 2e-15, "kT = 5 eV": 1.6e-14, "kT = 10 eV": 9.8e-14}, "agreement": "Its first level, at 10.59 eV, is 3% above ωB97M-V's vertical ionisation energy. Its peak is 13% above that on Hartree–Fock's levels, and its rate at kT = 3 eV is 32% above theirs."}, "in_ωB97M-V": {"dipole_moment_D": 1.74, "mean_polarisability_Å³": 10.4}, "atoms_in_ωB97X-D3(BJ)_Å": "C 0.000 0.000 0.000; C 0.222 -1.457 0.415; C -0.359 -2.409 -0.646; C -0.435 -1.729 1.781; C 1.723 -1.712 0.537; O 2.004 -2.993 0.888; O 2.597 -0.902 0.354; H 0.424 0.693 0.741; H 0.478 0.214 -0.967; H -1.079 0.199 -0.090; H -0.222 -3.462 -0.359; H 0.120 -2.251 -1.626; H -1.438 -2.218 -0.760; H -0.297 -2.775 2.091; H -1.516 -1.526 1.715; H -0.013 -1.076 2.561; H 2.971 -3.052 0.941", "run_times": ["ωB97X-D3(BJ) relaxations of a neutral species, with its vibrations, and its single points in four functionals and with spin–orbit coupling, and its ions at that structure, its Hartree–Fock orbitals and its dipole in small fields, in PySCF (17 atoms): 419 s on 8 vCPUs (AMD EPYC).", "ωB97X-D3(BJ) single points of a neutral and its cation, with the neutral's Hartree–Fock orbitals and G0W0 levels, in PySCF (17 atoms): 82 s on 4 vCPUs (AMD EPYC)."]}